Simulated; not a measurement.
{"material": "amorphous SiO₂/largely crystalline HfO₂ with an oxide layer of 75% Ta and 25% Mo", "family": "dipole layers between amorphous silica and largely crystalline hafnia", "design": {"dopant": "Mo", "codopant": "Ta", "share": 75}, "added_cations_1e14_per_cm2": {"Mo": 1.81, "Ta": 5.44}, "method": "Learned potentials made this structure. NEP89 quenched the two films, and PET-MAD relaxed them, and then, with every mass set to 25 u, melted the middle of the stack at 5000 K, held it at 3200 K for 4.5 ps, cooled it to 1400 K in 9 ps and then to 100 K, and relaxed it. r²SCAN at 500 eV (PAW, Γ point, dipole correction) then relaxed it for up to 12 steps, towards 0.12 eV/Å. Atoms tagged 0 stayed where the potentials put them, and those tagged 2 moved as one body. The undoped stacks' and crystalline oxides' values were calculated beforehand in the DFT code, with the same PAW files. A threshold shift is the vacuum step of a blank, which is the same stack with a layer of HfO₂, less this stack's.", "check_against_measurements": "This method missed its check: for six elements, differences between mean shifts were 0.32 V off, where 0.25 was allowed and predicting no change gives 0.44. That supports a large change's direction, and not its size. The other quantities are unchecked. No measured shift was compared for Mo.", "limits": "There is no silicon channel, gate metal or fixed charge, and the layer was put at the interface by hand. The potentials have no explicit long-range electrostatics. PET-MAD's energies favour large dipoles more than r²SCAN's do, so it probably exaggerates differences between layers. The slab's free faces can set its gap. The melt's height is fixed by an assumed volume for each oxide, which the added thickness mostly repeats.", "note": "This is one small glass. Its step scatters from glass to glass by 0.6 to 1.2 V, depending on the layer, so only the mean of many is a prediction. A state's shares are as the DFT code divides it among the atoms, and another division would give other shares.", "zero_of_the_shifts": "The blank only adds HfO₂ to HfO₂, which should shift nothing, yet its vacuum step lies 0.26 ± 0.05 V from that of the stack with no layer, for an unknown cause. So the zero of these shifts is unsure by about that much, and those from the blank were mostly more negative than the measured ones.", "threshold_shift_of_all_cells_V": {"mean": -0.332, "standard_error": 0.071, "cells": 123, "mean_from_the_stack_with_no_layer": -0.061}, "r2SCAN": {"vacuum_step_hafnia_less_silica_eV": -1.609, "slab_gap_eV": 2.792, "highest_filled_state_shares": {"Si": 0.0, "O": 0.95, "Hf": 0.03, "Ta": 0.02, "Mo": 0.0}, "lowest_empty_state_shares": {"Si": 0.01, "O": 0.4, "Hf": 0.0, "Ta": 0.02, "Mo": 0.56}, "threshold_shift_V": -0.483, "largest_force_left_eV_per_angstrom": 0.073, "dopants": {"Mo": {"effective_coordination_number": 3.93, "oxygen_bond_angstrom": 1.786, "share_of_its_oxygens_on_Si": 0.25, "share_of_its_oxygens_on_Hf": 0.12}, "Ta": {"effective_coordination_number": 5.18, "oxygen_bond_angstrom": 1.952, "share_of_its_oxygens_on_Si": 0.17, "share_of_its_oxygens_on_Hf": 0.7}}, "Si_O_Si_bridges": 44, "oxygens_on_one_Si": 8, "O_O_bonds": 0}, "structure_from_the_learned_potentials": {"cell_angstrom": [10.5, 10.5, 30.0], "elements": "Si O Si Si Si O O O O Si O O Si O O O O O Si O O Si O O Si Si O Si O Si O O O O Si O O Si O Si O O O Si Si O Si Si Si O Si O O O Si O O O O O O O O Si O O O O O Si O O O Hf Hf Hf Hf Hf Hf O Hf O Hf O O O O O Hf Hf O O O O Hf O O O Hf O O O O O Hf O O O O Hf Hf Hf Hf O O O O O O O O Hf O Hf O O O Hf O O O O Hf O O O O Hf O Hf O O Hf O Ta O O O O O O Ta Ta Mo O O O O O Mo O Ta O O O O Ta O O O Ta O O", "tags": "11110110001110111110001100100110001001000111100100111100011001000011011112122121111121212221122221111212121121221211221111211221112211222222122211111111111111111111111111111", "positions_angstrom": [[8.832, 8.019, 11.998], [9.418, 9.137, 12.968], [6.128, 7.292, 11.658], [2.291, 7.316, 9.494], [8.864, 7.868, 6.385], [10.455, 2.231, 12.124], [1.322, 6.257, 10.251], [5.533, 2.681, 6.723], [7.373, 4.471, 6.083], [2.384, 2.802, 8.938], [2.932, 9.65, 12.792], [9.425, 3.925, 10.315], [5.874, 4.319, 11.51], [10.433, 10.126, 8.614], [4.52, 10.124, 10.665], [8.701, 1.368, 9.767], [8.812, 8.36, 10.376], [3.465, 1.83, 9.716], [7.843, 7.462, 9.413], [9.747, 3.645, 5.434], [7.304, 3.575, 8.527], [9.928, 2.061, 5.814], [6.25, 5.751, 12.111], [2.738, 2.734, 14.071], [4.35, 5.27, 8.843], [6.373, 3.944, 7.233], [2.484, 8.576, 10.464], [0.784, 9.171, 7.602], [3.167, 4.187, 8.724], [0.663, 6.253, 11.753], [0.813, 4.67, 12.09], [6.188, 0.344, 5.704], [8.029, 0.079, 7.549], [1.421, 7.861, 8.287], [0.237, 3.462, 11.145], [2.064, 2.247, 7.475], [4.922, 0.519, 8.057], [5.315, 0.291, 14.768], [10.311, 8.581, 6.464], [8.949, 4.845, 6.216], [3.718, 6.763, 8.922], [1.382, 7.507, 12.53], [7.316, 7.95, 12.504], [8.573, 4.49, 9.086], [4.739, 0.844, 9.636], [1.906, 10.106, 6.918], [2.13, 1.106, 6.342], [7.537, 1.752, 10.885], [5.07, 1.144, 6.556], [5.334, 5.141, 7.574], [4.423, 9.579, 12.172], [4.774, 7.992, 12.149], [6.155, 1.389, 10.164], [8.014, 5.881, 9.638], [7.746, 10.481, 5.944], [3.649, 1.097, 5.758], [9.071, 6.394, 5.71], [5.149, 4.707, 10.133], [7.116, 3.282, 11.403], [9.815, 1.931, 7.443], [0.899, 1.515, 5.343], [5.319, 10.446, 13.196], [9.45, 4.824, 7.772], [9.256, 0.728, 8.382], [8.181, 7.773, 7.87], [7.981, 8.925, 5.504], [5.194, 1.965, 14.857], [8.11, 0.956, 12.184], [8.751, 1.072, 5.226], [1.804, 8.954, 11.881], [6.342, 7.639, 10.057], [1.179, 2.969, 9.943], [8.825, 6.3, 21.094], [7.061, 9.223, 24.344], [5.292, 7.579, 19.243], [8.811, 6.638, 23.245], [5.308, 1.387, 23.243], [3.396, 5.198, 20.607], [5.309, 6.636, 23.246], [5.375, 0.849, 17.574], [5.61, 2.361, 19.141], [8.838, 1.034, 21.106], [0.08, 10.198, 20.618], [1.855, 3.859, 20.896], [1.808, 0.018, 24.714], [7.43, 1.039, 19.022], [0.064, 5.23, 22.766], [5.288, 6.377, 21.038], [0.06, 9.225, 24.345], [1.809, 6.637, 23.25], [0.056, 10.479, 22.761], [1.82, 1.16, 21.102], [5.983, 3.562, 17.529], [3.558, 10.474, 22.759], [0.06, 3.973, 24.347], [7.061, 2.5, 22.955], [1.807, 2.823, 24.77], [8.715, 5.062, 16.124], [6.955, 5.081, 20.704], [5.445, 1.139, 21.021], [3.046, 4.28, 18.644], [8.811, 8.074, 24.772], [4.994, 6.472, 17.511], [5.309, 0.015, 24.716], [6.994, 10.218, 20.642], [0.061, 7.756, 22.955], [10.078, 6.201, 18.794], [6.59, 10.158, 15.476], [8.808, 0.016, 24.72], [3.641, 10.327, 20.691], [8.811, 1.388, 23.245], [3.56, 9.223, 24.343], [1.918, 8.3, 18.558], [1.809, 8.077, 24.774], [1.954, 9.221, 20.512], [0.015, 8.768, 19.074], [7.062, 10.473, 22.759], [3.559, 7.749, 22.958], [5.018, 3.98, 20.348], [1.726, 9.868, 17.228], [1.677, 6.388, 21.166], [7.399, 10.195, 17.282], [0.059, 2.507, 22.952], [1.865, 2.494, 19.435], [0.048, 2.799, 16.16], [7.06, 7.75, 22.956], [8.806, 5.265, 24.717], [0.43, 0.853, 16.37], [8.687, 9.009, 20.588], [5.204, 9.052, 20.885], [5.31, 2.823, 24.769], [3.556, 5.222, 22.763], [0.112, 5.201, 20.619], [3.631, 1.398, 19.275], [7.057, 5.224, 22.761], [3.559, 2.5, 22.956], [5.308, 5.264, 24.719], [3.558, 3.972, 24.347], [8.811, 2.824, 24.772], [1.807, 1.389, 23.241], [9.216, 0.351, 17.031], [5.31, 8.074, 24.77], [7.06, 3.971, 24.345], [1.809, 5.266, 24.726], [8.822, 7.634, 19.1], [4.743, 3.731, 12.576], [0.142, 0.559, 14.437], [7.119, 6.495, 19.23], [3.93, 10.385, 15.558], [8.408, 8.319, 17.46], [0.12, 1.232, 19.225], [9.941, 0.479, 12.73], [8.986, 2.466, 19.567], [7.24, 3.845, 16.189], [6.222, 4.449, 14.903], [2.258, 1.794, 17.248], [7.201, 3.204, 20.055], [3.79, 9.327, 18.642], [9.6, 6.586, 12.016], [4.242, 3.428, 14.324], [9.284, 3.702, 20.95], [3.308, 5.642, 17.246], [2.426, 7.261, 16.94], [1.365, 5.088, 16.707], [3.775, 4.672, 15.577], [3.294, 6.794, 19.284], [3.519, 0.355, 17.353], [6.602, 9.119, 18.88], [7.741, 2.35, 15.582], [8.58, 3.337, 17.935], [10.246, 4.349, 17.075], [0.262, 3.728, 18.922], [0.736, 10.141, 11.602]]}, "structure_after_r2SCAN": {"cell_angstrom": [10.5, 10.5, 30.0], "elements": "Si O Si Si Si O O O O Si O O Si O O O O O Si O O Si O O Si Si O Si O Si O O O O Si O O Si O Si O O O Si Si O Si Si Si O Si O O O Si O O O O O O O O Si O O O O O Si O O O Hf Hf Hf Hf Hf Hf O Hf O Hf O O O O O Hf Hf O O O O Hf O O O Hf O O O O O Hf O O O O Hf Hf Hf Hf O O O O O O O O Hf O Hf O O O Hf O O O O Hf O O O O Hf O Hf O O Hf O Ta O O O O O O Ta Ta Mo O O O O O Mo O Ta O O O O Ta O O O Ta O O", "tags": "11110110001110111110001100100110001001000111100100111100011001000011011112122121111121212221122221111212121121221211221111211221112211222222122211111111111111111111111111111", "positions_angstrom": [[8.825, 8.029, 12.004], [9.42, 9.143, 12.97], [6.136, 7.273, 11.64], [2.29, 7.315, 9.49], [8.864, 7.868, 6.385], [10.441, 2.237, 12.11], [1.323, 6.259, 10.258], [5.533, 2.681, 6.723], [7.373, 4.471, 6.083], [2.384, 2.802, 8.938], [2.956, 9.636, 12.773], [9.43, 3.926, 10.304], [5.898, 4.317, 11.488], [10.433, 10.126, 8.614], [4.505, 10.08, 10.608], [8.694, 1.357, 9.768], [8.815, 8.359, 10.379], [3.461, 1.825, 9.716], [7.853, 7.461, 9.411], [9.747, 3.645, 5.434], [7.304, 3.575, 8.527], [9.928, 2.061, 5.814], [6.288, 5.738, 12.101], [2.87, 2.6, 14.099], [4.35, 5.27, 8.843], [6.373, 3.944, 7.233], [2.471, 8.567, 10.469], [0.784, 9.171, 7.602], [3.167, 4.187, 8.724], [0.661, 6.256, 11.759], [0.807, 4.674, 12.097], [6.188, 0.344, 5.704], [8.029, 0.079, 7.549], [1.421, 7.861, 8.287], [0.236, 3.469, 11.141], [2.064, 2.247, 7.475], [4.922, 0.519, 8.057], [5.434, 0.204, 14.659], [10.311, 8.581, 6.464], [8.949, 4.845, 6.216], [3.718, 6.763, 8.922], [1.386, 7.504, 12.541], [7.304, 7.961, 12.492], [8.572, 4.49, 9.082], [4.733, 0.836, 9.631], [1.906, 10.106, 6.918], [2.13, 1.106, 6.342], [7.531, 1.74, 10.888], [5.07, 1.144, 6.556], [5.334, 5.141, 7.574], [4.424, 9.518, 12.11], [4.746, 7.925, 12.096], [6.134, 1.381, 10.192], [8.023, 5.881, 9.642], [7.746, 10.481, 5.944], [3.649, 1.097, 5.758], [9.071, 6.394, 5.71], [5.164, 4.717, 10.122], [7.136, 3.283, 11.381], [9.815, 1.931, 7.443], [0.899, 1.515, 5.343], [5.395, 10.339, 13.096], [9.45, 4.824, 7.772], [9.256, 0.728, 8.382], [8.181, 7.773, 7.87], [7.981, 8.925, 5.504], [5.354, 1.87, 14.705], [8.098, 0.952, 12.192], [8.751, 1.072, 5.226], [1.8, 8.952, 11.887], [6.351, 7.635, 10.044], [1.188, 2.977, 9.949], [8.951, 6.212, 20.985], [7.202, 9.15, 24.227], [5.437, 7.561, 19.106], [8.952, 6.566, 23.128], [5.449, 1.314, 23.126], [3.529, 5.176, 20.48], [5.45, 6.564, 23.13], [5.536, 0.869, 17.46], [5.756, 2.341, 19.082], [8.976, 0.954, 20.992], [0.218, 10.112, 20.495], [2.014, 3.816, 20.793], [1.948, -0.055, 24.597], [7.57, 1.03, 18.918], [0.205, 5.157, 22.649], [5.421, 6.344, 20.922], [0.201, 9.153, 24.228], [1.95, 6.564, 23.133], [0.197, 10.407, 22.644], [1.958, 1.112, 20.99], [6.067, 3.617, 17.506], [3.698, 10.402, 22.642], [0.201, 3.901, 24.23], [7.202, 2.427, 22.838], [1.948, 2.751, 24.654], [8.784, 4.981, 15.997], [7.07, 5.056, 20.592], [5.592, 1.088, 20.913], [3.18, 4.287, 18.543], [8.952, 8.002, 24.655], [5.125, 6.475, 17.378], [5.45, -0.057, 24.599], [7.146, 10.173, 20.519], [0.202, 7.683, 22.838], [10.052, 6.03, 18.616], [6.714, 10.067, 15.359], [8.948, -0.057, 24.603], [3.798, 10.288, 20.578], [8.952, 1.315, 23.128], [3.701, 9.15, 24.226], [2.098, 8.29, 18.43], [1.95, 8.004, 24.656], [2.107, 9.201, 20.383], [0.186, 8.589, 19.0], [7.202, 10.4, 22.642], [3.7, 7.677, 22.841], [5.15, 3.949, 20.261], [1.866, 9.894, 17.18], [1.786, 6.337, 21.024], [7.536, 10.225, 17.15], [0.2, 2.435, 22.835], [2.006, 2.451, 19.344], [0.135, 2.795, 16.218], [7.201, 7.677, 22.839], [8.947, 5.193, 24.6], [0.567, 0.875, 16.321], [8.817, 8.953, 20.427], [5.363, 9.013, 20.766], [5.45, 2.751, 24.652], [3.697, 5.15, 22.646], [0.23, 5.129, 20.513], [3.784, 1.377, 19.184], [7.198, 5.151, 22.644], [3.7, 2.428, 22.839], [5.448, 5.192, 24.602], [3.699, 3.899, 24.23], [8.952, 2.752, 24.656], [1.948, 1.316, 23.124], [9.382, 0.294, 16.985], [5.451, 8.002, 24.653], [7.201, 3.899, 24.228], [1.95, 5.194, 24.609], [8.926, 7.591, 18.917], [4.75, 3.715, 12.521], [0.2, 0.58, 14.404], [7.235, 6.469, 19.105], [4.066, 10.32, 15.481], [8.557, 8.295, 17.296], [0.257, 1.165, 19.116], [9.944, 0.484, 12.721], [9.131, 2.428, 19.483], [7.334, 3.764, 16.169], [6.327, 4.269, 14.822], [2.429, 1.806, 17.165], [7.342, 3.154, 20.046], [3.969, 9.318, 18.526], [9.601, 6.599, 12.021], [4.362, 3.344, 14.276], [9.481, 3.588, 20.9], [3.442, 5.633, 17.129], [2.575, 7.26, 16.808], [1.454, 5.114, 16.651], [3.89, 4.626, 15.501], [3.444, 6.799, 19.181], [3.68, 0.361, 17.259], [6.752, 9.101, 18.731], [7.779, 2.178, 15.745], [8.66, 3.406, 17.926], [10.326, 4.412, 17.048], [0.393, 3.661, 18.851], [0.743, 10.145, 11.601]]}, "run_times": ["melt and quench of 2 cells with the learned potential PET-MAD, 64 runs (173 atoms): 2,261 to 5,002 s each on 4 vCPUs (AMD EPYC, Intel Xeon).", "r²SCAN relaxation, 128 runs (173 atoms): 143 to 1,154 s each on 16 vCPUs (AMD EPYC, Intel Xeon).", "HSE06 single point, 4 runs (173 atoms): 465 to 1,065 s each on 16 vCPUs (AMD EPYC, Intel Xeon)."]}